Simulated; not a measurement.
{"formula": "K3Y2BiS6", "space_group": "C2/m", "property": "spin–orbit splittings at the band edges", "method": {"name": "r²SCAN with spin–orbit coupling", "program": "dft", "known_error": "In our tests on 11 semiconductors with no atom heavier than tellurium, r²SCAN's split-off energies were typically 5% under the measured ones (in Carrier and Wei, arXiv:cond-mat/0403409), while its gaps are usually too narrow, and its spin splittings have had only one test against measurement (Sakano et al., arXiv:1205.3005)."}, "notes": ["The bands, and so the gap, were made self-consistent with spin–orbit coupling, with no atom moved.", "The crystal has an inversion, which with time reversal keeps every level twofold, so no band's spins are split.", "Coordinates of k are in the reciprocal axes of the conventional cell.", "The remaining notes are on the crystal's structure and ground state.", "Without spin–orbit coupling, the gap in r²SCAN+rVV10 of a compound of Pb, Bi or Po can be far wider than the real one, as it is in PbTe and Bi₂Te₃.", "With spin–orbit coupling a gap in r²SCAN+rVV10 is usually too narrow, so it needn't be nearer the real one than the gap without."], "structure": {"cell": {"a": 7.032, "b": 12.176, "c": 7.635, "beta": 107.88}, "sites": [["K", "2a", 0, 0, 0], ["K", "4g", 0, 0.336, 0], ["Y", "4h", 0, 0.1669, 0.5], ["Bi", "2d", 0, 0.5, 0.5], ["S", "4i", 0.2278, 0, 0.7065], ["S", "8j", 0.2397, 0.3295, 0.7073]], "relaxed_in": "r²SCAN+rVV10", "starting_structure": "a calculated one from the Alexandria database"}, "values": {"r²SCAN_gap_without_the_coupling_eV": 3.07, "r²SCAN_gap_with_the_coupling_eV": 2.72, "valence_top_at": "near k = (0.25, 0.02, −0.1)", "conduction_bottom_at": "zone-boundary point k = (0, 0, 0.5)", "valence_spin_splitting_meV": 0, "valence_spin_splitting_coefficient_α_eV_Å": 0, "conduction_spin_splitting_meV": 0, "conduction_spin_splitting_coefficient_α_eV_Å": 0}, "ground_state": {"method": "r²SCAN+rVV10", "program": "dft", "energy_above_hull_meV_per_atom": 0, "magnetic_order": "none"}, "notes_on_the_results": {"notes": ["Without the coupling, neither edge is a threefold level that lies clear of the other bands, so no split-off energy is given."]}, "run_times": {"this_property": ["r²SCAN single point, 2 runs (12 atoms): 9 s (32 k-points) and 15 s (135 k-points) on 4 vCPUs (AMD EPYC).", "r²SCAN single point with band energies (12 atoms, 32 k-points, bands at 78 k-points): 7 s on 16 vCPUs (AMD EPYC).", "r²SCAN single point with band energies, 3 runs (12 atoms, 32 k-points): from 11 s (bands at 17 k-points) to 14 s (bands at 41 k-points) on 4 vCPUs (AMD EPYC), summing to 37 s.", "r²SCAN+SOC single point with band energies (12 atoms, 32 k-points, with a search for the band edges over many further k-points): 11 s on 16 vCPUs (AMD EPYC).", "Together these used 8.9 vCPU-minutes."]}}